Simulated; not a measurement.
{"fragment": "CH3O", "formula": "CH3O", "covered_by": "O*, 15 in the cell, or 13.5 a nm²", "face": "Mo(321)", "about": "Part of a network of reactions for the thermal atomic layer deposition of Mo on itself. The slab was cut from the crystal at rev-vdW-DF2's lattice (a = 3.149 Å), and is 8.2 Å thick, with its lowest 45% of atoms held. It has narrow (110) terraces, between close-packed steps. In rev-vdW-DF2's tests of this slab with Cl, CO and an adatom, a finer k-mesh than the energies' moved an energy of adsorption by up to 0.02 eV (0.9%), a wider cell (where the site was the same) by 0.010 eV (0.5%), and more held layers by 0.007 eV (0.4%), where the percentages are of those energies' mean size.", "method": "Plane-wave PAW DFT in our DFT code. rev-vdW-DF2 made the structures and vibrations, from starts that learned potentials proposed, and r²SCAN+rVV10, optB88-vdW and RPBE are single points on those structures. optB88-vdW is close kin to rev-vdW-DF2, so their agreement shows little. RPBE has no dispersion, so it binds large fragments too weakly, to the slab and to each other. A star marks what is adsorbed. Energies are electronic, with no zero-point energy unless they say so. PET-MAD ran with D3 dispersion. The slab is Mo66, with its lowest 30 atoms held, in a cell of 1.11 nm² by 25 Å, with a dipole correction. Its k-mesh is 2×2 shifted for structures and 3×3 for energies, which are extrapolated from a Gaussian smearing of 0.2 eV. Each energy had a search for lower electronic states. rev-vdW-DF2's also tested for a magnet, and the other methods have spin only where it found one. In a bond or a structure the slab's atoms are marked (s) and the layer's (l), and z is from the slab's highest atom under the layer alone. Atoms count as bonded within 1.22 times the sum of their covalent radii plus 0.1 Å, and hollows of different stacking aren't told apart. Wavenumbers are with the slab held still, so by the reduced mass the stretch of a bond to one of its atoms is too low, by up to about half where that atom is much the lighter. The layer is held still too, so the stretch of a heavy atom's bond to one of its light atoms can be several times too low. The layer's copies are spectators, and whatever the equation names is added to them. Every structure has that same count, which stay whole on the slab but are arranged anew, and its energy is taken against the layer alone, as its own search arranged it, which needn't be the lowest way. What is added can squeeze the spectators into the rest of a small cell, which can cost more than on a wide face at this coverage. Only a metal atom that is added, bare or in a complex, may bond to spectators, and not if one of its ligands is their like. Any other bond to one counts as another species, and so as another step. Whether such a layer would form, or last at a process's temperature, isn't tested here.", "the_layer_alone_in_rev-vdW-DF2": {"copies_by_their_bonds": {"O to 3 Mo": 7, "O to 4 Mo": 5, "O to 2 Mo": 3}}, "known_errors": ["Against 9 binding energies of H, O and small molecules on Ru, Rh and Ir, derived from measurements, the mean absolute error was 0.33 eV (29% of the mean size) in rev-vdW-DF2, 0.49 (43%) in r²SCAN+rVV10, 0.33 (29%) in optB88-vdW and 0.29 (25%) in RPBE. In rev-vdW-DF2, all of them were too strong. RPBE's error is mostly that of NH₃ and two alkanes, which it binds too weakly or not at all. In rev-vdW-DF2, 7 differences between them of over 0.2 eV (0.61 on average) were 25% off, and 100% had the right sign. So rev-vdW-DF2 missed our pass mark (0.2 eV and 25%, with differences under 50% off and 85% right in sign). Trends between faces are barely tested. No measured case had a halogen, a precursor or a large ligand, or was on Mo or a compound.", "That check is of clean faces. Among spectators only two values were checked, water's binding among O on Ru and CO's barrier to burning among O on Rh (with 0.44 of a layer, against the measured 0.5), and the mean absolute error was 0.18 eV (20% of the mean size) in rev-vdW-DF2, 0.33 (37%) in r²SCAN+rVV10, 0.18 (21%) in optB88-vdW and 0.27 (30%) in RPBE. These are too few for a pass.", "A lower arrangement may exist. A fragment that is no step's reactant has seldom had such a start.", "Of 161 random states and tops on covered faces, a search twice as long from another seed found one lower by over 0.1 eV for 29 (18%), by 1.12 eV at most, and only a higher one for 25. It found one for 1 of the 2 that had none.", "In 14 random cases with no spin in the narrower cells, VASP's r²SCAN+rVV10 gave the saddles' heights over their two ends within 0.008 eV of this program's on average (1.0% of their mean size), and 0.04 eV at worst."], "search": "The learned potential PET-MAD relaxed 68 starts, and then 32 changes to the lowest. Some were set aside, as it bonded to a spectator (5 starts). Another learned potential relaxed the lowest again. DFT relaxed 4 of the proposed structures.", "reaction": "CH4(g) + H2O(g) → CH3O* + 1.5 H2(g)", "in_rev-vdW-DF2": {"bonded": "O to 2 Mo", "bonded_on_the_clean_face": "O to 2 Mo", "bonds_to_the_slab_Å": {"O5–Mo(s)": [2.04, 2.06]}, "own_bonds_Å": {"C1–H2": 1.1, "C1–H3": 1.1, "C1–H4": 1.1, "C1–O5": 1.44}, "bader_charge_e": -0.43, "bader_charges_e": {"C1": 0.45, "H2": 0.06, "H3": 0.04, "H4": 0.07, "O5": -1.05}, "work_function_eV": {"the_layer_alone": 6.08, "with_it": 5.75}, "wavenumbers_cm-1": "101 110 152 263 377 434 985 1117 1137 1409 1426 1431 2938 3021 3036", "to_the_nearest_spectators_Å": ["O5–O(l) 2.70", "O5–O(l) 2.73", "O5–O(l) 2.78"], "structure_Å": "C1 0.00 0.00 2.34; H2 0.79 0.63 1.90; H3 0.43 -0.72 3.04; H4 -0.75 0.63 2.84; O5 -0.68 -0.73 1.30; Mo(s) -2.00 -0.02 -0.10; Mo(s) 0.05 -1.91 -0.20; O(l) -1.38 -3.19 0.42; O(l) 1.46 -0.36 -0.36; O(l) -2.72 1.15 1.26"}, "run_times": ["a search for a fragment's layers with the learned potential PET-MAD (92 atoms): 1,956 s on 16 vCPUs (AMD EPYC).", "anneals by molecular dynamics, and relaxations with a learned potential, and not DFT (81 atoms): 141 s on one shared H100.", "relaxations with a learned potential, and not DFT, 2 runs (81 to 86 atoms): 1 to 2 s each on one shared H100.", "rev-vdW-DF2 relaxation of a slab in our DFT code, 9 runs (81 to 86 atoms): 82 to 176 s each on 16 vCPUs (AMD EPYC, Intel Xeon).", "rev-vdW-DF2 single point on a slab in our DFT code, with a search for lower electronic states, 5 runs (81 to 86 atoms): 21 to 520 s each on 16 vCPUs (AMD EPYC).", "a search for a fragment's poses with the learned potential PET-MAD (71 atoms): 129 s on 16 vCPUs (Intel Xeon).", "a search for a fragment's poses among spectators with the learned potential PET-MAD (86 atoms): 347 s on 16 vCPUs (AMD EPYC).", "r²SCAN+rVV10 single point on a slab in our DFT code, with a search for lower electronic states, 3 runs (81 to 86 atoms): 167 to 199 s each on 16 vCPUs (AMD EPYC).", "optB88-vdW single point on a slab in our DFT code, with a search for lower electronic states, 3 runs (81 to 86 atoms): 64 to 109 s each on 16 vCPUs (AMD EPYC, Intel Xeon).", "RPBE single point on a slab in our DFT code, with a search for lower electronic states, 3 runs (81 to 86 atoms): 47 to 87 s each on 16 vCPUs (AMD EPYC, Intel Xeon).", "rev-vdW-DF2 force constants of an adsorbate by finite differences in our DFT code (86 atoms): 749 s on 16 vCPUs (AMD EPYC)."]}